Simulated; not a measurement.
{"formula": "YIn3S6", "space_group": "P2_1/m", "property": "point defect", "of": {"defect": "Tb on Y's site"}, "method": {"name": "r²SCAN supercell at one k-point, searched from several starting structures in PBEsol, corrected for its size, and set against HSE06's band edges, with the 4f electrons of Tb held in the core, as many as Tb³⁺ has", "program": "VASP 6.6.1, with our DFT code for the band edges and the permittivity, and pydefect 0.10.1 for the correction", "known_error": "This sort of defect wasn't checked systematically, but donors' levels deeper than 0.1 eV were 0.4 eV from measured ones on average, and anion vacancies' 0.6 eV; any level at which the 4f shell of Tb gains or loses an electron is missing, and so is any charge that needs one; formation energies were 0.5 eV off for Schottky and Frenkel pairs, nearly all in halides, and a like calculation of neutral oxygen vacancies was 0.8 eV off."}, "notes": ["Charges from +2 to −2 were calculated, in a supercell of 60 atoms whose images lie 10.8 Å apart. There, at one mean-value k-point, away from Γ, VASP relaxed 16 defect structures with PBEsol, and then, with r²SCAN, the best at each charge that the defect held. A relaxation stops, often at its first step in the second functional, once it is predicted to gain under 4 meV more in the first or 8 meV in the second, and that gain is counted. One that runs out of steps may have up to 50 meV left. The size correction (after Kumagai and Oba) uses a static permittivity of 17 to 22 by axis.", "The 4f electrons of Tb are held in the core, so any band edge, level or trapping that they would bring is left out.", "An electron that might trap itself beside it wasn't sought. This Tb has no valence electron left to give once the defect's charge is 0, so at +2 the further holes are on the host's atoms. Only the nearest neighbours are listed, so longer bonds may be left out.", "The remaining notes are on the crystal's structure and ground state.", "The gap in r²SCAN is typically 20 to 30% too narrow, by our tests."], "caution": "Some of these results are doubtful; see the notes after them.", "values": {"host_band_gap_eV": 1.98, "stable_charges": [2, 0], "transition_levels": [{"charges": "+2/0", "above_valence_band_eV": 0.48, "below_conduction_band_eV": 1.5}], "formation_energy_with_fermi_level_at_valence_band_top_eV": {"+2": -0.96, "0": -0.01}, "formation_energy_with_fermi_level_in_mid_gap_eV": -0.01, "growth_for_these_energies": {"favours_the_defect": "most", "chemical_potentials_from_elements_at_0_K_eV": {"Tb": -4.5, "Y": -4.48}, "in_equilibrium_with": ["the phases into which the crystal would decompose, in its place", "solid In₂S₃ from the Materials Project", "solid Y₂S₃ (structure by analogy)", "solid Tb₃InS₆ from the Materials Project"]}}, "structure": {"cell": {"a": 10.85, "b": 3.852, "c": 11.221, "beta": 111.95}, "sites": [["Y", "2e", 0.2019, 0.25, 0.051], ["In", "2e", 0.334, 0.25, 0.4387], ["In", "2e", 0.5962, 0.25, 0.1692], ["In", "2e", 0.9824, 0.25, 0.7048], ["S", "2e", 0.1049, 0.25, 0.4515], ["S", "2e", 0.2396, 0.25, 0.7976], ["S", "2e", 0.5616, 0.25, 0.3961], ["S", "2e", 0.5895, 0.25, 0.9283], ["S", "2e", 0.7606, 0.25, 0.7449], ["S", "2e", 0.9631, 0.25, 0.101]], "relaxed_in": "r²SCAN", "starting_structure": "a calculated one from the Alexandria database"}, "ground_state": {"method": "r²SCAN", "program": "our DFT code", "energy_above_hull_meV_per_atom": 34, "magnetic_order": "none"}, "notes_on_the_results": {"notes": ["Aligned by the mean electrostatic potential, HSE06's valence-band top lies 0.37 eV below r²SCAN's, and its conduction-band bottom 0.04 eV above r²SCAN's, whose gap is 1.57 eV with the supercell's settings. Unless it is said below, a deep level stays put while those edges move, so its depth changes by that edge's shift.", "The level (+2/0) takes more than one electron at once (negative U), and there the charge +1 lies 0.33 eV higher with its hole self-trapped (and its self-interaction taken out).", "At a charge of 0, it has 8 S at 2.75 to 3.03 Å, where Y had 8 S at 2.75 to 3.02 Å. At a charge of +2, it has 8 S at 2.70 to 3.02 Å, where Y had 8 S at 2.75 to 3.02 Å, and lies 0.3 Å off the site, and two S have formed a bond of 2.13 Å.", "These energies put the crystal 34 meV per atom above its competing phases of other formulas, so it is taken as level with them, which narrows the chemical potentials' range or fixes them.", "These further numbers aren't settled. The distortion that traps the hole costs 0.47 eV, so that its light would peak at 1.37 eV.", "With the Fermi level at the valence-band top, the formation energy is −0.15 eV at a charge of +1. By these runs that charge is never stable.", "With the Fermi level less than 0.48 eV above the valence-band top its energy is below zero, so it would form until it had pushed the Fermi level back. When neutral it costs about nothing, so it mixes freely with the host."]}, "run_times": {"this_property": ["Our DFT code, r²SCAN single point (20 atoms, 24 k-points): 14 s on 4 vCPUs (Intel Xeon 6975P-C).", "Our DFT code, HSE06 single point with band energies (20 atoms, 30 k-points, bands at 3 k-points): 3.9 min on 16 vCPUs (AMD EPYC).", "Our DFT code, r²SCAN single point with band energies (20 atoms, 48 k-points, bands at 4 k-points): 21 s on 4 vCPUs (Intel Xeon).", "Our DFT code, r²SCAN DFPT Γ-point phonons, permittivity and Born charges with their ground state (20 atoms, 40 k-points, further k-points of its own for the field's response): 5.2 min on 4 vCPUs (AMD EPYC).", "pydefect, finite-size charge corrections, 20 runs: 2 to 4 s each on 4 vCPUs (Intel Xeon), summing to 44 s.", "Its runs, timed or not, include those on the perfect crystal, and any on an element, but not those behind its hull of competing phases."]}}